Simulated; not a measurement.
{"formula": "PbBi2CdO6", "space_group": "R3", "property": "relaxed structure and formation energy", "method": {"name": "r²SCAN", "program": "dft", "known_error": "On oxides and halides in our tests, it missed measured formation enthalpies by 0.07 eV per atom and volumes by 1% on average. Its competing phases and elements may have used any of our builds. Put on one zero, their energies agreed within 0.13 meV per atom in nine of ten, but about one magnetic run in fifty ended in another state."}, "notes": ["A learned potential took the relaxation's first steps, and DFT finished it. No distortion of lower symmetry was looked for, except any that an order of spins or orbitals brings, so the crystal may be unstable against one.", "The values with spin–orbit coupling rest on a further run, with no atom moved. All the others leave it out. In our tests on four compounds of Pb, formation energies lay 0.12 eV per atom below measured enthalpies on average without the coupling, and 0.03 below with it.", "The hull is built from a list of measured and predicted phases of these elements, in the same method. Most of those were relaxed by a learned potential and then loosely by DFT, which in a few left the potential's cell as it was.", "Without spin–orbit coupling, which lowers free atoms of Tl, Pb, Bi and Po, the cohesive energy is too high.", "A label such as Bi1 counts that element's sites, in the structure's order.", "The formation energy is relative to fcc Pb, rhombohedral Bi, hcp Cd and O₂ molecules.", "Our list of phases has no other structure of this formula, so none was compared.", "The gap of an oxide of Zn, Cd, In or tetravalent Sn in r²SCAN is often half the real one."], "structure": {"cell": {"a": 5.972, "c": 14.832}, "sites": [["Pb", "3a", 0, 0, 0], ["Bi", "3a", 0, 0, 0.214], ["Bi", "3a", 0, 0, 0.7139], ["Cd", "3a", 0, 0, 0.4908], ["O", "9b", 0.0293, 0.749, 0.1082], ["O", "9b", 0.0301, 0.4177, 0.276]], "relaxed_in": "r²SCAN", "before_relaxation": {"source": "a calculated one from the Alexandria database", "space_group": "R3", "cell": {"a": 6.005, "c": 15.239}, "sites": [["Pb", "3a", 0, 0, 0], ["Bi", "3a", 0, 0, 0.2123], ["Bi", "3a", 0, 0, 0.7119], ["Cd", "3a", 0, 0, 0.4906], ["O", "9b", 0.0202, 0.7391, 0.1064], ["O", "9b", 0.0281, 0.4048, 0.2747]]}}, "values": {"formation_energy_eV_per_atom": -1.18, "energy_above_hull_meV_per_atom": 23, "cohesive_energy_eV_per_atom": 3.73, "band_gap_eV": 2.19, "gap_is_direct": false, "least_direct_gap_eV": 2.26, "density_g_per_cm3": 9.06, "volume_Å3_per_atom": 15.27, "magnetic_order": "none", "formation_energy_with_spin_orbit_eV_per_atom": -1.063, "band_gap_with_spin_orbit_eV": 2.13, "least_direct_gap_with_spin_orbit_eV": 2.19, "dimensions_of_bonding": 3, "is_polar": true, "nearest_neighbours_Å": {"Pb–O": 2.14, "Cd–O": 2.23, "Bi–O": 2.24}, "neighbours": {"Pb": "6 O (3 at 2.14 and 3 at 2.26 Å) [PbO₆ octahedron, angles 75 to 105°]", "Bi1": "6 O (3 at 2.24 and 3 at 2.58 Å)", "Bi2": "6 O (3 at 2.28 and 3 at 2.51 Å)", "Cd": "6 O (3 at 2.23 and 3 at 2.43 Å) [CdO₆ octahedron, angles 73 to 110°]", "O1": "1 Cd at 2.23 Å, 2 Bi at 2.24 and 2.51 Å and 1 Pb at 2.26 Å", "O2": "1 Pb at 2.14 Å, 2 Bi at 2.28 and 2.58 Å and 1 Cd at 2.43 Å"}, "shortest_distances_of_other_pairs_Å": {"Pb–Bi": 3.17, "Bi–Cd": 3.31}, "lowest_mixture_of_other_formulas": [{"formula": "Bi2O3", "space_group": "P2_1/c", "share_of_atoms": 0.5, "formation_energy_eV_per_atom": -1.284, "structure_is_from": "the Materials Project"}, {"formula": "PbCdO3", "space_group": "R-3", "share_of_atoms": 0.5, "formation_energy_eV_per_atom": -1.124, "structure_is_by_analogy": true}], "energy_above_that_mixture_meV_per_atom": 23}, "notes_on_the_results": {"notes": ["Through its 6 O, Pb shares a face with 1 Bi, edges with 3 Bi, and corners with 3 Bi and 6 Cd. Through its 6 O, Bi1 shares a face with 1 Pb, edges with 3 Cd, and corners with 3 Pb and 6 Bi (Bi–O–Bi 121 to 127°). Through its 6 O, Bi2 shares a face with 1 Cd, edges with 3 Pb, and corners with 6 Bi (Bi–O–Bi 121 to 127°) and 3 Cd. Through its 6 O, Cd shares a face with 1 Bi, edges with 3 Bi, and corners with 6 Pb and 3 Bi.", "No moments survive from a start with parallel spins.", "The band gap is indirect, from a point near k = (0.29, −0.23, 1.06) to Γ. The least direct gap lies at a point near k = (0.24, −0.1, 0.05). Here k is in the reciprocal axes of the conventional cell."]}, "run_times": {"relaxation_and_ground_state": ["The learned potential PET-MAD, first guess at the structure, which DFT may not use (10 atoms): 15 s on 4 vCPUs (AMD EPYC).", "r²SCAN single point, 3 runs (10 atoms): from 10 s (50 k-points) to 26 s (320 k-points) on 4 vCPUs (Intel Xeon), summing to 56 s.", "r²SCAN relaxation (10 atoms, 4×4×4 k-mesh, 6 steps): 25 s on 4 vCPUs (Intel Xeon).", "r²SCAN single point with band energies, 3 runs (10 atoms, 4×4×4 k-mesh): from 15 s (bands at 15 k-points) to 29 s (bands at 81 k-points) on 4 vCPUs (Intel Xeon), summing to 62 s.", "r²SCAN+SOC single point with band energies (10 atoms, 50 k-points, bands at 12 k-points): 13 s on 16 vCPUs (Intel Xeon).", "Together these used 14 vCPU-minutes."]}}